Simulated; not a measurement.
{"title": "Selective deposition: MoO₂Cl₂ [dichlorodioxomolybdenum] on a layer of the inhibitor benzotriazole on amorphous SiO₂ with 4.1 OH per nm²", "layer": {"each_molecule_binds_by": "benzotriazole + OH* → C₆H₄N₃* + H₂O", "molecules_in_the_full_cell": 3, "molecules_per_nm2": 2.1, "note": "The layer is taken as given here, whether or not it would form and last at a process's temperature."}, "notation": "A star marks what is bound to the surface, and an inhibitor's group is written as its formula in square brackets.", "series": [{"series": "Selective deposition: MoO₂Cl₂ [dichlorodioxomolybdenum] on a layer of benzotriazole on each surface", "what_changes": "the surface"}, {"series": "Selective deposition: each precursor on a layer of benzotriazole on amorphous SiO₂ with 4.1 OH per nm²", "what_changes": "the precursor"}, {"series": "Selective deposition: MoO₂Cl₂ [dichlorodioxomolybdenum] on a layer of each inhibitor on amorphous SiO₂ with 4.1 OH per nm²", "what_changes": "the inhibitor"}], "method": {"slab": "The slab was cut from a glass that the learned potential PET-MAD-S 1.6 quenched from the melt, and that r²SCAN+rVV10 relaxed to zero stress. Its lower part is held, and the cut bonds there are capped with H or OH. That potential chose which silanols to condense, and annealed the top, and r²SCAN+rVV10 then chose among several forms. Learned potentials proposed the layer's packing. For this record DFT relaxed all but the 34 held atoms of the slab's 134 (Si₂₉C₁₈H₂₁N₉O₅₇), in a periodic cell of 12.05 by 12.04 Å at 91° (1.45 nm²) that is 27.5 Å high. Those atoms and that height are the full layer's.", "dft": "Plane-wave PAW DFT, with a cutoff of 540 eV (around which the plane waves fade out), the Γ point alone, Gaussian smearing of 0.01 eV and a dipole correction. Each gas is one molecule in a box, at the same cutoff. Structures were converged on r²SCAN+rVV10's own forces, to 0.05 eV/Å, or at worst 0.1, unless a doubt says otherwise, by our optimiser, in which a learned potential only chooses the next point. Each energy is then a single point with a search for lower electronic states, magnetic ones included. The values in HSE06-D3(BJ), optB88-vdW, rev-vdW-DF2 and ωB97M-V are such single points on r²SCAN+rVV10's structures, and not those methods' own minima or saddles.", "search": "The structures were proposed by the potential PET-MAD (PET-MAD-S 1.6, learned from r²SCAN without spin), with D3(BJ) added. For binding, the whole precursor was dropped on the layer from up to 32 starts, and the lowest were briefly annealed with the layer. A reaction's own start counts as bound too, unless the potential's way in to it has a hump that would hinder it. A lower start behind such a hump is noted, or listed as a reaction if it binds by over 1.8 eV. Each search's energies count from the lowest, in DFT, of a few forms of the layer alone, among them any lower one that it had itself made. These reactions were searched, unless a note says otherwise: up to three sorts with the face itself, at the roomiest places that the layer leaves, and the likeliest of a few sorts of attack on the inhibitor. For each, the precursor was lowered into the layer from up to 32 starts, held with its bonds half made, and annealed. The lowest structures were climbed to saddles, or scanned along those bonds. Where the top was low, the precursor was also drawn back out by stages, to look for a higher point on its way in. DFT then converged the best path's top and its products, but didn't follow the path between them. A saddle has a negative curvature in DFT along the reacting bonds, and may have soft unstable motions besides. Where none was reached, the top is a structure that springs held, without the springs' energy, which can lie above or below the true saddle. Where the way in has a top too, the values are for the one whose free energy at 500 K is estimated to be higher, and each rate takes whichever is higher by its own method and temperature. A second learned potential also annealed some of the best structures, and its structure is used where DFT found that clearly lower. Where that had lowered a saddle much, its products were also relaxed from there, and are given if they're clearly lower. A lower pose or path, or another reaction altogether, may exist.", "states": "All of these are r²SCAN+rVV10's, unless a key names another method. An atom's number is its place in the cell, and a bonded neighbour is any atom within about 1.3 times the sum of the covalent radii, which at a saddle can be a mere contact. Energies count from the surface before the step, with any arriving gas far away. A slab's gap and edges are those of the whole thin slab at its k-points, surface states and underside included, so they aren't the material's own. The dipole is the whole cell's, and is positive where its positive end is on top. The room above a site is the mean distance to the inhibitors' nearest heavy atom from points 1.5, 3 and 4.5 Å above it, each counted up to 6 Å. Positions are those of the precursor and the atoms that hold it, with the vacuum along +z.", "rates": "Rates are by transition-state theory, from each named method's energies on r²SCAN+rVV10's structures, with a value for each temperature. The spread is the range of the methods' logarithms. rev-vdW-DF2 and optB88-vdW are close kin, so their agreement shows little. Gases are ideal, with their translation, rigid rotation, symmetry number and spin. Calculated vibrations are r²SCAN+rVV10's harmonic ones, of the whole molecule and of the surface's light atoms that it engages. A small imaginary one counts as real, and any under 50 cm⁻¹ is raised to that. Estimated vibrations come from a rule of ours, which turns a gas's rigid motions into soft vibrations and is fitted to calculated ones, so their prefactors are only typical ones. On 919 calculated states, most of them outside that fit, it misses the free energy's thermal part by 12% on average (about 13-fold in a rate at 280 °C), and by far more with bulky ligands, so it's shifted to match a like calculated state where there is one. Every site is taken to cover 0.2 nm², to match the calculated one, to ignore its neighbours and to trap each molecule that strikes it while it's empty. Desorption follows from that by detailed balance. “At once” marks a constant over kT/h, about 10¹³ s⁻¹, where this theory fails and no spread is given. A reaction's rate is how fast an unreacted site is converted for good, if that were its only reaction. A product can fall back until its by-product leaves, or until a further step uses it up, which is assumed to take a second. Only the time that a site spends unreacted is counted, so a rate can exceed that step's. The rate includes the wait for a molecule, so it can't exceed the collisions, and methods that all reach that limit may still differ on the barrier. Tunnelling, other conformers and a weakly bound molecule's free gliding are left out, so the spread isn't the whole error. These are single steps on an ideal face, and not rates of growth."}, "known_errors": ["This method's transition states missed our check against measurements: r²SCAN+rVV10 put 18 of 19, mostly of small molecules on silicon and metals, lower against the gas than experiments do, and was off by 0.38 eV on average (76% of their mean size, or 3.7 decades in a rate at 250 °C), and rev-vdW-DF2 by 0.30 eV (59%). A second check judged r²SCAN+rVV10's mean errors by pass marks that we fixed beforehand. Its measurements are mostly of small molecules, and its desorptions mostly of weakly bound ones, near 200 K. The 55 free-energy barriers to desorption from metals were 22% off, mostly too high, which passes, but is no better than guessing one value for all (rev-vdW-DF2 was 30% off, mostly too low, and misses). Without Au and Ag r²SCAN+rVV10's error is 32%, which would miss. The 31 on bare oxides and graphite were 18% off, which passes (rev-vdW-DF2 was 29% off, and misses). The 20 prefactors of desorption were 1.5 decades off, mostly too high, which only just passes, but is no better than guessing one value for all. The 16 free-energy barriers to a first reaction on metals were 26% off, mostly too low, which misses (rev-vdW-DF2 was 26% off, mostly too low, and misses). The 14 free-energy barriers to a layer's decomposition on metals were 51% off, mostly too high, which misses, and is no better than guessing one value for all (rev-vdW-DF2 was 50% off, and misses). The worst was four times too high, in a perfect layer that left its fragments no free site, and 3 more layers gave no value. The 10 chances that a precursor reacts at a collision were 4.2 decades off, too high in 8, which misses, and is no better than guessing one value for all (rev-vdW-DF2 was 4.0 decades off, too high in 8, and misses). About half of those references are our estimates from the dose that saturates a face, whereas the calculation is for its best site. The 12 chances that H₂ or CH₄ reacts at a collision with a metal were 1.6 decades off, too high in 12, which passes (rev-vdW-DF2 was 1.0 decades off, too high in 10, and passes). The 43 full layers' densities were 27% off, which misses. On metals the outcome was right for 42 of 43 molecules that react on heating, and 18 of 27 that leave whole, which misses. Another 5 of its slowest cases hadn't ended. No rate was checked for a precursor of Mo, Ru or Hf, on a native oxide, or for any precursor on a layer.", "The layer is one packing in a small periodic cell, on an ideal slab, and a missing molecule repeats in every cell. A real layer has a range of gaps, and boundaries and dirt, and can spread aside to make room. A co-reactant can also change it, as by hydrolysing a silane's remaining ligands. So these numbers don't say whether a real film grows. No barrier in a layer has been checked against a measurement.", "Forty cases on layers were searched again, from another seed and with twice the effort. In r²SCAN+rVV10, 76 bound states moved by 0.06 eV on average (5% of the binding), and three were lower by 0.2 to 0.9 eV. 126 reactions' tops moved by 0.15 eV (13% of their mean distance from the gas's level): 12 were lower by 0.2 to 1.3 eV, and 14 higher by 0.2 to 1.0. So the fastest rate at 250 °C moved over a hundredfold on 17 of 75 faces. Both searches share their potentials and their rules for sites, and can miss the same path.", "Outside the rates, energies are electronic ones, extrapolated to no smearing, with no zero-point, thermal or entropy terms and no spin–orbit coupling. They hold for this slab and coverage, and the slab's size wasn't varied for this case.", "These are calculated steps on ideal slabs, and no forecast of whether or where a film grows, even where the methods agree. A rule that we built on such steps called 22 of 50 published cases of selective deposition rightly (44%), where always saying “no selectivity” gets 25.", "The SiO₂ slab isn't in its lowest form. The values here count from the slab as it was prepared, unless they say otherwise."], "doubts": ["This is one patch of 1.5 nm² of one glass, whose sites differ from each other and from other patches'. It has strained small rings, and hollows about 5 Å deep."], "on_the_full_layer": {"the_layer_alone": {"room_above_the_roomiest_site_Å": 3.8, "gap_eV": {"r²SCAN+rVV10": 3.04, "HSE06-D3(BJ)": 3.76}, "band_edges_from_the_vacuum_eV": {"r²SCAN+rVV10": {"highest_filled": -5.72, "lowest_empty": -2.69}, "HSE06-D3(BJ)": {"highest_filled": -6.09, "lowest_empty": -2.33}}, "dipole_e_Å": 0.05}, "binding": {"value": {"quantity": "adsorption energy of the whole precursor, which is negative where it binds", "eV": {"r²SCAN+rVV10": -1.12, "HSE06-D3(BJ)": -1.2, "optB88-vdW": -1.14, "rev-vdW-DF2": -0.93, "ωB97M-V": -1.04}, "agreement": "The slab's 5 methods with dispersion agree on the sign, and span 0.27 eV, or 24% of r²SCAN+rVV10's value."}, "held_by": "bonding of its O to the face's Si and bonding of its Mo to an inhibitor's N", "shortest_distances_Å": {"its Mo to an inhibitor's N": 2.18, "its O to the face's Si": 1.85}, "height_of_its_Mo_above_the_undisturbed_layer's_highest_heavy_atom_Å": -1.9, "bader_charge_of_the_bound_molecule_e": -0.22}, "reactions": [{"sort": "exchange of its Cl with the face's O–H", "equation": "O–H* + MoO₂Cl₂ → O–MoO₂Cl* + HCl", "outcome": "DFT converged a saddle, which in the learned potential leads from the whole precursor to the products. On the way in between the inhibitors, the potential found no hump that lay above both its own top of the reaction and a level 1.1 eV under the gas.", "values": [{"quantity": "energy of the saddle, from the layer and the gas apart", "eV": {"r²SCAN+rVV10": 0.25, "HSE06-D3(BJ)": 0.2, "optB88-vdW": 0.21, "rev-vdW-DF2": 0.39, "ωB97M-V": 0.34}, "agreement": "The slab's 5 methods with dispersion agree on the sign, and span 0.19 eV, or 76% of r²SCAN+rVV10's value."}, {"quantity": "barrier, from the bound precursor to the saddle", "eV": {"r²SCAN+rVV10": 1.36, "HSE06-D3(BJ)": 1.41, "optB88-vdW": 1.35, "rev-vdW-DF2": 1.31, "ωB97M-V": 1.38}, "agreement": "The slab's 5 methods with dispersion span 0.10 eV, or 7% of r²SCAN+rVV10's value."}, {"quantity": "reaction energy with all the products on the surface, from the layer and the gas apart", "eV": {"r²SCAN+rVV10": -0.1, "HSE06-D3(BJ)": -0.26, "optB88-vdW": -0.18, "rev-vdW-DF2": 0.03, "ωB97M-V": -0.21}, "agreement": "The slab's 5 methods with dispersion lie on both sides of zero, and span 0.29 eV, or 290% of r²SCAN+rVV10's value."}, {"quantity": "reaction energy with its last product in the gas, from the layer and the gas apart", "eV": {"r²SCAN+rVV10": 0.33, "HSE06-D3(BJ)": 0.17, "optB88-vdW": 0.3, "rev-vdW-DF2": 0.41, "ωB97M-V": 0.21}, "agreement": "The slab's 5 methods with dispersion agree on the sign, and span 0.24 eV, or 73% of r²SCAN+rVV10's value."}], "states": [{"state": "the reaction's top", "energy_eV": 0.25, "lengths_Å": {"H93–Cl139": 1.53, "Mo135–O94": 2.01, "O92–H93": 1.24, "H95–O92": 1.06, "Mo135–Cl139": 2.64, "O94–H95": 1.38}, "height_of_its_Mo_above_the_undisturbed_layer's_highest_heavy_atom_Å": -1.3, "bonded_neighbours_Å": {"O92": "H95 1.06, H93 1.24, Si72 1.63", "H93": "O92 1.24, Cl139 1.53", "O94": "Si74 1.62, Mo135 2.01", "H95": "O92 1.06", "Mo135": "O136 1.67, O137 1.69, O94 2.01, Cl138 2.30, Cl139 2.64", "Cl139": "H93 1.53, Mo135 2.64"}, "bader_charges_e": {"O92": -1.45, "H93": 0.54, "O94": -1.45, "H95": 0.67, "Mo135": 2.57, "Cl139": -0.55}, "gap_eV": {"r²SCAN+rVV10": 2.03, "HSE06-D3(BJ)": 2.77}, "dipole_e_Å": -0.49}, {"state": "the products on the surface", "energy_eV": -0.1, "lengths_Å": {"H93–Cl139": 1.3, "Mo135–O94": 1.89, "O92–H93": 5.81, "H95–O92": 0.97, "Mo135–Cl139": 5.12, "O94–H95": 1.74}, "height_of_its_Mo_above_the_undisturbed_layer's_highest_heavy_atom_Å": -1.3, "bonded_neighbours_Å": {"O92": "H95 0.97, Si72 1.59", "H93": "Cl139 1.30", "O94": "Si74 1.63, Mo135 1.89", "H95": "O92 0.97", "Mo135": "O137 1.67, O136 1.68, O94 1.89, Cl138 2.25", "Cl139": "H93 1.30"}, "bader_charges_e": {"O92": -1.48, "H93": 0.37, "O94": -1.39, "H95": 0.65, "Mo135": 2.59, "Cl139": -0.38}, "gap_eV": {"r²SCAN+rVV10": 2.0, "HSE06-D3(BJ)": 2.65}, "dipole_e_Å": -0.29}, {"state": "the surface without what leaves", "energy_eV": 0.33, "lengths_Å": {"Mo135–O94": 1.88, "H95–O92": 0.97, "O94–H95": 1.72}, "height_of_its_Mo_above_the_undisturbed_layer's_highest_heavy_atom_Å": -1.3, "bonded_neighbours_Å": {"O92": "H95 0.97, Si72 1.59", "O94": "Si74 1.64, Mo135 1.88", "H95": "O92 0.97", "Mo135": "O137 1.68, O136 1.68, O94 1.88, Cl138 2.25"}, "bader_charges_e": {"O92": -1.48, "O94": -1.38, "H95": 0.65, "Mo135": 2.59}, "gap_eV": {"r²SCAN+rVV10": 2.01, "HSE06-D3(BJ)": 2.67}, "dipole_e_Å": -0.17}], "positions_Å": {"the reaction's top": "Si72 8.35 6.12 14.67; Si74 7.31 1.85 14.78; O92 8.65 4.67 15.36; H93 8.97 4.61 16.56; O94 7.28 2.83 16.07; H95 7.90 3.95 15.56; Mo135 7.08 2.43 18.03; O136 5.73 3.33 18.46; O137 6.51 0.87 17.73; Cl138 8.10 1.98 20.04; Cl139 9.00 4.24 18.04"}}, {"sort": "an attack at the N that anchors the inhibitor, with a ligand going to the face's Si", "equation": "[C₆H₄N₃]* + MoO₂Cl₂ → Cl* + [C₆H₄N₃]MoO₂Cl", "outcome": "DFT converged a saddle, which in the learned potential leads from the whole precursor to the products. On the way in between the inhibitors, the potential found no hump that lay above both its own top of the reaction and a level 1.1 eV under the gas.", "doubts": ["Some of these results are doubtful; see the notes after them."], "values": [{"quantity": "energy of the saddle, from the layer and the gas apart", "eV": {"r²SCAN+rVV10": 0.3, "HSE06-D3(BJ)": 0.2, "optB88-vdW": 0.2, "rev-vdW-DF2": 0.47, "ωB97M-V": 0.2}, "agreement": "The slab's 5 methods with dispersion agree on the sign, and span 0.27 eV, or 90% of r²SCAN+rVV10's value."}, {"quantity": "barrier, from the bound precursor to the saddle", "eV": {"r²SCAN+rVV10": 1.42, "HSE06-D3(BJ)": 1.4, "optB88-vdW": 1.34, "rev-vdW-DF2": 1.4, "ωB97M-V": 1.24}, "agreement": "The slab's 5 methods with dispersion span 0.18 eV, or 13% of r²SCAN+rVV10's value."}, {"quantity": "reaction energy with all the products on the surface, from the layer and the gas apart", "eV": {"r²SCAN+rVV10": -0.23, "HSE06-D3(BJ)": -0.42, "optB88-vdW": -0.32, "rev-vdW-DF2": -0.15, "ωB97M-V": -0.32}, "agreement": "The slab's 5 methods with dispersion agree on the sign, and span 0.27 eV, or 117% of r²SCAN+rVV10's value."}, {"quantity": "reaction energy with its last product in the gas, from the layer and the gas apart", "eV": {"r²SCAN+rVV10": 0.6, "HSE06-D3(BJ)": 0.6, "optB88-vdW": 0.79, "rev-vdW-DF2": 0.61, "ωB97M-V": 0.59}, "agreement": "The slab's 5 methods with dispersion agree on the sign, and span 0.20 eV, or 33% of r²SCAN+rVV10's value."}], "states": [{"state": "the reaction's top", "energy_eV": 0.3, "lengths_Å": {"Mo135–N101": 3.11, "Cl138–Si71": 2.13, "Mo135–Cl138": 2.74, "N101–Si71": 2.6}, "height_of_its_Mo_above_the_undisturbed_layer's_highest_heavy_atom_Å": -1.8, "bonded_neighbours_Å": {"Si71": "O78 1.61, O65 1.62, O66 1.63, Cl138 2.13", "N101": "N100 1.28, N102 1.38", "Mo135": "O136 1.68, O137 1.69, N102 2.06, Cl139 2.27, Cl138 2.74", "Cl138": "Si71 2.13, Mo135 2.74"}, "bader_charges_e": {"Si71": 3.28, "N101": -0.15, "Mo135": 2.5, "Cl138": -0.73}, "gap_eV": {"r²SCAN+rVV10": 2.25, "HSE06-D3(BJ)": 2.93}, "dipole_e_Å": -0.02}, {"state": "the products on the surface", "energy_eV": -0.23, "lengths_Å": {"Mo135–N101": 2.17, "Cl138–Si71": 2.03, "Mo135–Cl138": 4.17, "N101–Si71": 4.76}, "height_of_its_Mo_above_the_undisturbed_layer's_highest_heavy_atom_Å": -0.7, "bonded_neighbours_Å": {"Si71": "O78 1.61, O65 1.61, O66 1.64, Cl138 2.03", "N101": "N100 1.29, N102 1.35, Mo135 2.17", "Mo135": "O136 1.68, O137 1.68, N102 2.07, N101 2.17, Cl139 2.26", "Cl138": "Si71 2.03"}, "bader_charges_e": {"Si71": 3.3, "N101": -0.27, "Mo135": 2.54, "Cl138": -0.79}, "gap_eV": {"r²SCAN+rVV10": 2.53, "HSE06-D3(BJ)": 3.27}, "dipole_e_Å": -0.05}, {"state": "the surface without what leaves", "energy_eV": 0.6, "lengths_Å": {"Cl138–Si71": 2.03}, "bonded_neighbours_Å": {"Si71": "O78 1.60, O65 1.61, O66 1.63, Cl138 2.03", "Cl138": "Si71 2.03"}, "bader_charges_e": {"Si71": 3.3, "Cl138": -0.79}, "gap_eV": {"r²SCAN+rVV10": 3.37, "HSE06-D3(BJ)": 4.1}, "dipole_e_Å": -0.04}], "notes_on_the_results": {"doubts": ["Its saddle is so flat that the precursor's and the reacting atoms' vibrations show no unstable mode, so it may be only a shoulder."]}}], "rates": {"celsius": [250, 400, 550], "gas_pressure_Pa": 10, "log10_collisions_with_a_site_per_second": [4.2, 4.2, 4.1], "the_whole_molecule": {"vibrations": "estimated", "entropy_of_adsorption_J_per_mol_K_at_400_C_and_1_bar": -179, "desorption": {"log10_prefactor_per_second_at_400_C": 17.3, "arrhenius_activation_energy_eV_at_400_C": {"r²SCAN+rVV10": 1.12, "rev-vdW-DF2": 0.93, "optB88-vdW": 1.15, "HSE06-D3(BJ)": 1.21, "ωB97M-V": 1.05}, "log10_rate_constant_per_second": {"r²SCAN+rVV10": [6.5, 8.9, 10.4], "rev-vdW-DF2": [8.3, 10.3, 11.6], "optB88-vdW": [6.2, 8.7, 10.3], "HSE06-D3(BJ)": [5.6, 8.3, 9.9], "ωB97M-V": [7.2, 9.5, 10.9], "spread": [2.7, 2.0, 1.7]}}, "log10_share_of_sites_taken_if_it_did_not_react": {"r²SCAN+rVV10": [-2.3, -4.8, -6.3], "rev-vdW-DF2": [-4.1, -6.2, -7.5], "optB88-vdW": [-2.0, -4.6, -6.2], "HSE06-D3(BJ)": [-1.4, -4.1, -5.8], "ωB97M-V": [-3.0, -5.3, -6.8], "spread": [2.7, 2.1, 1.7]}}, "reactions": [{"equation": "O–H* + MoO₂Cl₂ → O–MoO₂Cl* + HCl", "vibrations": "calculated and estimated", "over_its_transition_state_from_the_bound_molecule": {"log10_prefactor_per_second_at_400_C": 13.2, "arrhenius_activation_energy_eV_at_400_C": {"r²SCAN+rVV10": 1.37, "rev-vdW-DF2": 1.32, "optB88-vdW": 1.36, "HSE06-D3(BJ)": 1.41, "ωB97M-V": 1.38}, "log10_rate_constant_per_second": {"r²SCAN+rVV10": [0.1, 3.0, 4.9], "rev-vdW-DF2": [0.5, 3.4, 5.2], "optB88-vdW": [0.2, 3.1, 4.9], "HSE06-D3(BJ)": [-0.4, 2.6, 4.6], "ωB97M-V": [-0.1, 2.9, 4.8], "spread": [0.9, 0.8, 0.6]}}, "log10_reverse_rate_constant_per_second": {"r²SCAN+rVV10": [9.4, 10.3, 10.8], "rev-vdW-DF2": [9.3, 10.2, 10.7], "optB88-vdW": [9.0, 9.9, 10.5], "HSE06-D3(BJ)": [8.3, 9.4, 10.1], "ωB97M-V": [7.5, 8.8, 9.6], "spread": [1.9, 1.5, 1.2]}, "desorption_of_its_by_product": {"log10_prefactor_per_second_at_400_C": 15.1, "arrhenius_activation_energy_eV_at_400_C": {"r²SCAN+rVV10": 0.43, "rev-vdW-DF2": 0.38, "optB88-vdW": 0.47, "HSE06-D3(BJ)": 0.42, "ωB97M-V": 0.41}, "log10_rate_constant_per_second": {"r²SCAN+rVV10": [10.9, 11.9, 12.5], "rev-vdW-DF2": [11.4, 12.3, 12.8], "optB88-vdW": [10.5, 11.6, 12.2], "HSE06-D3(BJ)": [11.0, 11.9, 12.5], "ωB97M-V": [11.1, 12.0, 12.5], "spread": [0.9, 0.7, 0.6]}}, "log10_chance_that_a_colliding_molecule_reacts_before_it_leaves": {"r²SCAN+rVV10": [-6.4, -5.9, -5.6], "rev-vdW-DF2": [-7.8, -7.0, -6.4], "optB88-vdW": [-6.1, -5.7, -5.4], "HSE06-D3(BJ)": [-6.0, -5.6, -5.3], "ωB97M-V": [-7.3, -6.6, -6.1], "spread": [1.8, 1.4, 1.1]}, "log10_rate_per_site_per_second_if_it_were_the_only_reaction": {"r²SCAN+rVV10": [-2.2, -1.8, -1.5], "rev-vdW-DF2": [-3.5, -2.8, -2.3], "optB88-vdW": [-1.9, -1.5, -1.3], "HSE06-D3(BJ)": [-1.8, -1.5, -1.2], "ωB97M-V": [-3.1, -2.5, -2.0], "spread": [1.7, 1.3, 1.1]}}, {"equation": "[C₆H₄N₃]* + MoO₂Cl₂ → Cl* + [C₆H₄N₃]MoO₂Cl, where the inhibitor's group is in square brackets", "vibrations": "estimated", "over_its_transition_state_from_the_bound_molecule": {"log10_prefactor_per_second_at_400_C": 13.2, "log10_rate_constant_per_second": {"r²SCAN+rVV10": [-1.0, 2.2, 4.2], "rev-vdW-DF2": [-0.8, 2.3, 4.3], "optB88-vdW": [-0.2, 2.8, 4.7], "HSE06-D3(BJ)": [-0.8, 2.3, 4.3], "ωB97M-V": [0.8, 3.5, 5.3], "spread": [1.8, 1.3, 1.1]}}, "log10_rate_per_site_per_second_if_it_were_the_only_reaction": {"r²SCAN+rVV10": [-3.2, -2.6, -2.1], "rev-vdW-DF2": [-4.9, -3.9, -3.2], "optB88-vdW": [-2.6, -1.8, -1.5], "HSE06-D3(BJ)": [-2.3, -1.8, -1.5], "ωB97M-V": [-2.2, -1.8, -1.5], "spread": [2.7, 2.1, 1.7]}}]}}, "on_the_layer_with_one_molecule_missing": {"the_layer_alone": {"room_above_the_roomiest_site_Å": 4.5, "gap_eV": {"r²SCAN+rVV10": 3.15, "HSE06-D3(BJ)": 3.89}, "band_edges_from_the_vacuum_eV": {"r²SCAN+rVV10": {"highest_filled": -6.18, "lowest_empty": -3.03}, "HSE06-D3(BJ)": {"highest_filled": -6.56, "lowest_empty": -2.68}}, "dipole_e_Å": -0.26}, "binding": {"value": {"quantity": "adsorption energy of the whole precursor, which is negative where it binds", "eV": {"r²SCAN+rVV10": -0.85, "HSE06-D3(BJ)": -0.82, "optB88-vdW": -0.79, "rev-vdW-DF2": -0.6, "ωB97M-V": -0.93}, "agreement": "The slab's 5 methods with dispersion agree on the sign, and span 0.33 eV, or 39% of r²SCAN+rVV10's value."}, "held_by": "bonding of its Mo to the face's O and hydrogen bonding of its Cl to the face's H", "shortest_distances_Å": {"its Cl to the face's H": 2.34, "its Mo to the face's O": 2.4}, "height_of_its_Mo_above_the_undisturbed_layer's_highest_heavy_atom_Å": -0.2, "bader_charge_of_the_bound_molecule_e": -0.07, "notes_on_the_results": {"doubts": ["The precursor binds less strongly here than on the full layer. That layer's pose was tried here too, less the missing molecule, and did worse than there.", "The search met a form of the layer that lies 0.20 eV below the one that it was given, and its energies count from that."]}}, "reactions": [{"sort": "exchange of its Cl with the face's O–H", "equation": "O–H* + MoO₂Cl₂ → O–MoO₂Cl* + HCl", "outcome": "DFT converged a saddle, which in the learned potential leads from the whole precursor to the products. On the way in between the inhibitors, the potential found no hump that lay above both its own top of the reaction and a level 1.1 eV under the gas.", "values": [{"quantity": "energy of the saddle, from the layer and the gas apart", "eV": {"r²SCAN+rVV10": 0.23, "HSE06-D3(BJ)": 0.2, "optB88-vdW": 0.18, "rev-vdW-DF2": 0.32, "ωB97M-V": 0.37}, "agreement": "The slab's 5 methods with dispersion agree on the sign, and span 0.19 eV, or 83% of r²SCAN+rVV10's value."}, {"quantity": "barrier, from the bound precursor to the saddle", "eV": {"r²SCAN+rVV10": 1.08, "HSE06-D3(BJ)": 1.03, "optB88-vdW": 0.98, "rev-vdW-DF2": 0.92, "ωB97M-V": 1.29}, "agreement": "The slab's 5 methods with dispersion span 0.37 eV, or 34% of r²SCAN+rVV10's value."}, {"quantity": "reaction energy with all the products on the surface, from the layer and the gas apart", "eV": {"r²SCAN+rVV10": -0.04, "HSE06-D3(BJ)": -0.18, "optB88-vdW": -0.19, "rev-vdW-DF2": 0.01, "ωB97M-V": -0.13}, "agreement": "The slab's 5 methods with dispersion lie on both sides of zero, and span 0.20 eV, about a value near zero."}, {"quantity": "reaction energy with its last product in the gas, from the layer and the gas apart", "eV": {"r²SCAN+rVV10": 0.3, "HSE06-D3(BJ)": 0.14, "optB88-vdW": 0.2, "rev-vdW-DF2": 0.31, "ωB97M-V": 0.18}, "agreement": "The slab's 5 methods with dispersion agree on the sign, and span 0.17 eV, or 57% of r²SCAN+rVV10's value."}], "states": [{"state": "the reaction's top", "energy_eV": 0.23, "lengths_Å": {"H93–Cl127": 1.54, "Mo124–O94": 2.0, "O92–H93": 1.21, "H95–O92": 1.05, "Mo124–Cl127": 2.66, "O94–H95": 1.42}, "height_of_its_Mo_above_the_undisturbed_layer's_highest_heavy_atom_Å": -0.4, "bonded_neighbours_Å": {"O92": "H95 1.05, H93 1.21, Si72 1.64", "H93": "O92 1.21, Cl127 1.54", "O94": "Si74 1.62, Mo124 2.00", "H95": "O92 1.05", "Mo124": "O126 1.68, O125 1.69, O94 2.00, Cl128 2.29, Cl127 2.66", "Cl127": "H93 1.54, Mo124 2.66"}, "bader_charges_e": {"O92": -1.44, "H93": 0.55, "O94": -1.45, "H95": 0.67, "Mo124": 2.57, "Cl127": -0.56}, "gap_eV": {"r²SCAN+rVV10": 2.21, "HSE06-D3(BJ)": 2.97}, "dipole_e_Å": -0.78}, {"state": "the products on the surface", "energy_eV": -0.04, "lengths_Å": {"H93–Cl127": 1.3, "Mo124–O94": 1.89, "O92–H93": 2.79, "H95–O92": 0.97, "Mo124–Cl127": 3.76, "O94–H95": 1.75}, "height_of_its_Mo_above_the_undisturbed_layer's_highest_heavy_atom_Å": -0.4, "bonded_neighbours_Å": {"O92": "H95 0.97, Si72 1.60", "H93": "Cl127 1.30", "O94": "Si74 1.64, Mo124 1.89", "H95": "O92 0.97", "Mo124": "O125 1.68, O126 1.68, O94 1.89, Cl128 2.25", "Cl127": "H93 1.30"}, "bader_charges_e": {"O92": -1.49, "H93": 0.36, "O94": -1.38, "H95": 0.65, "Mo124": 2.58, "Cl127": -0.38}, "gap_eV": {"r²SCAN+rVV10": 2.22, "HSE06-D3(BJ)": 2.9}, "dipole_e_Å": -0.55}, {"state": "the surface without what leaves", "energy_eV": 0.3, "lengths_Å": {"Mo124–O94": 1.88, "H95–O92": 0.97, "O94–H95": 1.7}, "height_of_its_Mo_above_the_undisturbed_layer's_highest_heavy_atom_Å": -0.4, "bonded_neighbours_Å": {"O92": "H95 0.97, Si72 1.60", "O94": "Si74 1.64, Mo124 1.88", "H95": "O92 0.97", "Mo124": "O125 1.68, O126 1.68, O94 1.88, Cl128 2.25"}, "bader_charges_e": {"O92": -1.49, "O94": -1.38, "H95": 0.65, "Mo124": 2.58}, "gap_eV": {"r²SCAN+rVV10": 1.96, "HSE06-D3(BJ)": 2.62}, "dipole_e_Å": -0.37}], "positions_Å": {"the reaction's top": "Si72 8.38 6.18 14.64; Si74 7.37 1.87 14.83; O92 8.65 4.73 15.36; H93 8.96 4.71 16.53; O94 7.29 2.87 16.10; H95 7.90 4.03 15.55; Mo124 7.15 2.47 18.06; O125 6.57 0.91 17.76; O126 5.83 3.35 18.60; Cl127 8.99 4.39 18.04; Cl128 8.37 1.94 19.92"}, "notes_on_the_results": {"doubts": ["The search met a form of the layer that lies 0.20 eV below the one that it was given, and its energies count from that."]}}, {"sort": "an attack at the N that anchors the inhibitor, with a ligand going to the face's Si", "equation": "[C₆H₄N₃]* + MoO₂Cl₂ → Cl* + [C₆H₄N₃]MoO₂Cl"}], "rates": {"celsius": [250, 400, 550], "gas_pressure_Pa": 10, "log10_collisions_with_a_site_per_second": [4.2, 4.2, 4.1], "the_whole_molecule": {"vibrations": "estimated", "entropy_of_adsorption_J_per_mol_K_at_400_C_and_1_bar": -182, "desorption": {"log10_prefactor_per_second_at_400_C": 17.5, "arrhenius_activation_energy_eV_at_400_C": {"r²SCAN+rVV10": 0.85, "rev-vdW-DF2": 0.6, "optB88-vdW": 0.79, "HSE06-D3(BJ)": 0.83, "ωB97M-V": 0.93}, "log10_rate_constant_per_second": {"r²SCAN+rVV10": [9.3, 11.1, 12.3], "rev-vdW-DF2": [11.7, 13.0, "at once"], "optB88-vdW": [9.8, 11.5, 12.6], "HSE06-D3(BJ)": [9.5, 11.3, 12.4], "ωB97M-V": [8.5, 10.5, 11.8], "spread": [3.2, 2.5, null]}}, "log10_share_of_sites_taken_if_it_did_not_react": {"r²SCAN+rVV10": [-5.1, -7.0, -8.1], "rev-vdW-DF2": [-7.4, -8.8, -9.7], "optB88-vdW": [-5.6, -7.4, -8.5], "HSE06-D3(BJ)": [-5.3, -7.1, -8.3], "ωB97M-V": [-4.3, -6.4, -7.7], "spread": [3.1, 2.4, 2.0]}}, "reactions": [{"equation": "O–H* + MoO₂Cl₂ → O–MoO₂Cl* + HCl", "vibrations": "calculated and estimated", "over_its_transition_state_from_the_bound_molecule": {"log10_prefactor_per_second_at_400_C": 13.2, "arrhenius_activation_energy_eV_at_400_C": {"r²SCAN+rVV10": 1.08, "rev-vdW-DF2": 0.93, "optB88-vdW": 0.98, "HSE06-D3(BJ)": 1.03, "ωB97M-V": 1.3}, "log10_rate_constant_per_second": {"r²SCAN+rVV10": [2.8, 5.1, 6.6], "rev-vdW-DF2": [4.3, 6.3, 7.6], "optB88-vdW": [3.8, 5.9, 7.2], "HSE06-D3(BJ)": [3.3, 5.5, 6.9], "ωB97M-V": [0.7, 3.5, 5.3], "spread": [3.6, 2.8, 2.3]}}, "log10_reverse_rate_constant_per_second": {"r²SCAN+rVV10": [10.1, 10.8, 11.2], "rev-vdW-DF2": [9.7, 10.5, 11.0], "optB88-vdW": [9.2, 10.1, 10.6], "HSE06-D3(BJ)": [9.1, 10.0, 10.6], "ωB97M-V": [7.9, 9.1, 9.9], "spread": [2.2, 1.7, 1.3]}, "desorption_of_its_by_product": {"log10_prefactor_per_second_at_400_C": 15.2, "arrhenius_activation_energy_eV_at_400_C": {"r²SCAN+rVV10": 0.33, "rev-vdW-DF2": 0.3, "optB88-vdW": 0.38, "HSE06-D3(BJ)": 0.31, "ωB97M-V": 0.31}, "log10_rate_constant_per_second": {"r²SCAN+rVV10": [12.0, 12.8, 13.2], "rev-vdW-DF2": [12.3, 13.0, "at once"], "optB88-vdW": [11.6, 12.4, 12.9], "HSE06-D3(BJ)": [12.3, 13.0, "at once"], "ωB97M-V": [12.3, 12.9, "at once"], "spread": [0.7, 0.6, null]}}, "log10_chance_that_a_colliding_molecule_reacts_before_it_leaves": {"r²SCAN+rVV10": [-6.5, -6.0, -5.7], "rev-vdW-DF2": [-7.3, -6.7, -6.2], "optB88-vdW": [-6.0, -5.6, -5.4], "HSE06-D3(BJ)": [-6.2, -5.8, -5.5], "ωB97M-V": [-7.8, -7.0, -6.5], "spread": [1.8, 1.4, 1.1]}, "log10_rate_per_site_per_second_if_it_were_the_only_reaction": {"r²SCAN+rVV10": [-2.3, -1.9, -1.6], "rev-vdW-DF2": [-3.1, -2.5, -2.1], "optB88-vdW": [-1.8, -1.5, -1.3], "HSE06-D3(BJ)": [-2.0, -1.6, -1.4], "ωB97M-V": [-3.5, -2.9, -2.4], "spread": [1.7, 1.4, 1.1]}}, {"equation": "[C₆H₄N₃]* + MoO₂Cl₂ → Cl* + [C₆H₄N₃]MoO₂Cl, where the inhibitor's group is in square brackets", "vibrations": "estimated", "over_its_transition_state_from_the_bound_molecule": {"log10_prefactor_per_second_at_400_C": 13.2, "log10_rate_constant_per_second": {"r²SCAN+rVV10": [-2.3, 1.2, 3.4], "rev-vdW-DF2": [-1.2, 2.0, 4.1], "optB88-vdW": [-1.2, 2.0, 4.1], "HSE06-D3(BJ)": [-1.8, 1.5, 3.6], "ωB97M-V": [-2.0, 1.3, 3.5], "spread": [1.1, 0.8, 0.7]}}, "log10_rate_per_site_per_second_if_it_were_the_only_reaction": {"r²SCAN+rVV10": [-7.3, -5.8, -4.8], "rev-vdW-DF2": [-8.6, -6.8, -5.6], "optB88-vdW": [-6.8, -5.4, -4.4], "HSE06-D3(BJ)": [-7.1, -5.6, -4.6], "ωB97M-V": [-6.3, -5.0, -4.1], "spread": [2.3, 1.8, 1.5]}}]}}, "run_times": ["annealing of the layer with the learned potential PET-MAD and D3(BJ), 2 runs (123 to 134 atoms): 664 to 867 s each on 16 vCPUs (AMD EPYC).", "search for the precursor's poses on the layer with the learned potential PET-MAD and D3(BJ), 2 runs (128 to 139 atoms): 587 to 1,089 s each on 16 vCPUs (AMD EPYC, Intel Xeon).", "search for the precursor's reaction in the layer with the learned potential PET-MAD and D3(BJ), 4 runs (128 to 139 atoms): 1,667 to 3,207 s each on 16 vCPUs (AMD EPYC, Intel Xeon).", "r²SCAN+rVV10 relaxation of a molecule in the DFT code, with the learned potential PET-MAD choosing the steps, 2 runs (2 to 5 atoms): 15 to 22 s each on 8 vCPUs (AMD EPYC).", "r²SCAN+rVV10 single point of a molecule in the DFT code, with a search for lower electronic states, 2 runs (2 to 5 atoms): 16 to 33 s each on 8 vCPUs (AMD EPYC).", "r²SCAN+rVV10 relaxation, with the learned potential PET-MAD choosing the steps, 27 runs (111 to 139 atoms): 25 to 209 s each on 16 vCPUs (AMD EPYC, Intel Xeon).", "anneals by molecular dynamics, and relaxations with a learned potential, and not DFT, 7 runs (128 to 139 atoms): 119 to 179 s each on one shared H100.", "r²SCAN+rVV10 single point, with a search for lower electronic states, 18 runs (111 to 139 atoms): 75 to 155 s each on 16 vCPUs (AMD EPYC).", "r²SCAN+rVV10 search for a saddle in the DFT code, with the learned potential PET-MAD choosing the steps, 6 runs (128 to 139 atoms): 76 to 238 s each on 16 vCPUs (AMD EPYC, Intel Xeon).", "r²SCAN+rVV10 relaxation of a molecule in the DFT code, with the learned potential PET-MAD choosing the steps, 2 runs (17 atoms): 94 to 127 s each on 16 vCPUs (AMD EPYC, Intel Xeon).", "r²SCAN+rVV10 single point of a molecule in the DFT code, with a search for lower electronic states, 2 runs (17 atoms): 67 to 74 s each on 16 vCPUs (AMD EPYC).", "rev-vdW-DF2 single point, with a search for lower electronic states, 3 runs (111 to 134 atoms): 52 to 65 s each on 16 vCPUs (AMD EPYC, Intel Xeon).", "optB88-vdW single point, with a search for lower electronic states, 3 runs (111 to 134 atoms): 36 to 65 s each on 16 vCPUs (AMD EPYC).", "HSE06-D3(BJ) single point, with a search for lower electronic states, 2 runs (123 to 134 atoms): 14 to 22 s each on one H200.", "ωB97M-V single point, with a search for lower electronic states, 2 runs (123 to 134 atoms): 35 to 37 s each on one H200.", "rev-vdW-DF2 single point of a molecule in the DFT code, with a search for lower electronic states, 2 runs (2 to 5 atoms): 15 to 16 s each on 8 vCPUs (AMD EPYC).", "optB88-vdW single point of a molecule in the DFT code, with a search for lower electronic states, 2 runs (2 to 5 atoms): 11 to 15 s each on 8 vCPUs (AMD EPYC).", "HSE06-D3(BJ) single point of a molecule in the DFT code, with a search for lower electronic states, 2 runs (2 to 5 atoms): 14 to 23 s each on 8 vCPUs (AMD EPYC).", "ωB97M-V single point of a molecule in the DFT code, with a search for lower electronic states, 2 runs (2 to 5 atoms): 35 to 38 s each on 8 vCPUs (AMD EPYC).", "rev-vdW-DF2 single point of a molecule in the DFT code, with a search for lower electronic states, 2 runs (17 atoms): 34 to 43 s each on 16 vCPUs (AMD EPYC).", "optB88-vdW single point of a molecule in the DFT code, with a search for lower electronic states, 2 runs (17 atoms): 27 to 29 s each on 16 vCPUs (AMD EPYC).", "HSE06-D3(BJ) single point of a molecule in the DFT code, with a search for lower electronic states, 2 runs (17 atoms): 14 to 22 s each on one H200.", "ωB97M-V single point of a molecule in the DFT code, with a search for lower electronic states (17 atoms): 29 s on one H100.", "rev-vdW-DF2 single points on 7 structures in the DFT code, with a search for lower electronic states, 2 runs (128 to 139 atoms): 445 to 906 s each on 16 vCPUs (AMD EPYC, Intel Xeon).", "optB88-vdW single points on 7 structures in the DFT code, with a search for lower electronic states, 2 runs (128 to 139 atoms): 320 to 497 s each on 16 vCPUs (AMD EPYC).", "HSE06-D3(BJ) single points on 7 structures in the DFT code, with a search for lower electronic states, 2 runs (128 to 139 atoms): 114 to 120 s each on one H200.", "ωB97M-V single points on 7 structures in the DFT code, with a search for lower electronic states, 2 runs (128 to 139 atoms): 212 to 217 s each on one H200.", "r²SCAN+rVV10 force constants by finite differences in the DFT code, 6 runs (123 to 139 atoms): 198 to 839 s each on 16 vCPUs (AMD EPYC, Intel Xeon).", "r²SCAN+rVV10 force constants by finite differences in the DFT code (5 atoms): 143 s on 8 vCPUs (AMD EPYC).", "ωB97M-V single point of a molecule in the DFT code, with a search for lower electronic states (17 atoms): 19 s on one H200.", "HSE06-D3(BJ) single point, with a search for lower electronic states (111 atoms): 138 s on 16 vCPUs (AMD EPYC).", "ωB97M-V single point, with a search for lower electronic states (111 atoms): 515 s on 16 vCPUs (AMD EPYC)."]}